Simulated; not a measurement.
{"material": "amorphous W₆₁Si₃₉", "nominal_atomic_percent": {"Si": 39.0, "W": 61.0}, "how_its_cells_were_made": "The learned potential PET-MAD-S 1.6 cooled 6 melts of about 100 atoms (starting temperature 2800 to 3200 K) at 30 to 35 K/ps, with its pressure corrected to DFT's, to 45% of their starting temperature, and then to 300 K in a few ps. VASP, in r²SCAN at one k-point, without spin, then relaxed each glass's atoms and volume at 0 K. So fast a quench leaves more disorder than a real glass has, and the composition may really crystallise or unmix.", "cell": "Number 1 of 6. One cell's values scatter about the glass's.", "atoms_in_the_cell": {"Si": 39, "W": 61}, "structure": {"method": "A learned potential's quench, relaxed in r²SCAN by VASP.", "cubic_cell_side_angstrom": 11.414, "positions_angstrom": {"Si": [[10.08, 5.38, 10.28], [2.91, 4.72, 4.83], [6.25, 6.92, 0.65], [0.86, 8.2, 3.63], [3.7, 0.41, 9.92], [7.71, 9.01, 11.28], [7.43, 0.24, 7.92], [5.23, 4.08, 10.18], [8.42, 8.29, 4.78], [8.87, 1.28, 3.2], [8.99, 5.22, 8.06], [4.25, 6.21, 2.93], [5.57, 6.25, 8.58], [1.22, 10.44, 2.14], [10.75, 10.71, 5.63], [1.53, 9.45, 5.81], [1.06, 1.36, 8.62], [5.85, 0.29, 1.42], [7.03, 4.73, 6.26], [0.98, 3.69, 1.41], [2.79, 10.29, 7.7], [10.39, 3.54, 6.44], [4.88, 5.99, 6.06], [11.07, 5.7, 1.02], [2.49, 1.39, 1.91], [0.42, 5.57, 4.79], [4.11, 3.58, 6.62], [7.45, 9.07, 8.73], [0.09, 8.87, 10.06], [7.72, 3.72, 2.47], [10.38, 10.05, 0.89], [1.25, 4.28, 9.4], [3.52, 6.9, 9.67], [10.47, 1.05, 10.92], [4.27, 11.02, 3.18], [1.46, 0.48, 3.87], [9.21, 9.73, 7.16], [8.39, 1.49, 9.93], [5.68, 0.19, 5.22]], "W": [[3.65, 1.69, 4.52], [10.22, 7.0, 3.01], [5.17, 10.42, 8.35], [0.34, 10.23, 8.05], [10.72, 1.65, 4.79], [10.06, 0.85, 7.69], [3.01, 4.71, 11.24], [0.96, 8.26, 1.05], [1.5, 0.52, 6.23], [6.16, 2.32, 6.15], [7.24, 10.42, 3.54], [9.79, 7.68, 11.41], [0.17, 5.57, 7.44], [1.06, 6.6, 10.36], [8.39, 5.59, 1.0], [7.78, 4.06, 9.97], [0.99, 11.01, 11.05], [8.32, 0.46, 5.59], [2.71, 9.23, 9.96], [7.28, 7.12, 6.9], [5.45, 8.42, 10.19], [6.94, 2.46, 0.43], [10.0, 7.6, 8.39], [7.72, 6.72, 9.79], [9.39, 5.9, 5.63], [4.31, 8.11, 7.31], [11.18, 1.23, 2.04], [9.8, 3.24, 0.55], [5.73, 9.23, 1.57], [2.49, 7.15, 5.37], [10.49, 3.13, 9.1], [8.0, 8.12, 2.23], [3.51, 10.47, 0.75], [10.9, 8.15, 5.76], [6.55, 11.1, 10.5], [3.48, 3.72, 2.48], [5.93, 1.92, 9.11], [3.1, 5.36, 7.92], [8.43, 3.28, 4.77], [3.6, 7.32, 0.65], [9.87, 10.07, 3.37], [7.5, 5.96, 3.73], [1.7, 5.91, 2.5], [1.56, 7.82, 7.96], [10.3, 4.19, 3.09], [1.3, 3.07, 3.85], [4.3, 2.04, 0.35], [3.25, 8.6, 2.97], [1.51, 3.13, 6.63], [1.32, 2.19, 10.92], [6.35, 1.75, 3.3], [3.98, 1.13, 7.18], [9.4, 10.43, 9.86], [8.43, 0.27, 1.03], [5.69, 7.89, 4.32], [3.31, 2.81, 9.08], [5.56, 4.59, 1.31], [6.73, 9.59, 6.32], [3.89, 9.93, 5.43], [5.43, 4.26, 4.3], [8.17, 2.81, 7.65]]}}, "density": {"method": "The volume that VASP's r²SCAN gave after the learned potential's quench.", "known_error": "Against 31 measured amorphous metals it was 3% high on average, and its root-mean-square error in a change was 9%.", "g_per_cm3": 13.7}, "resistivity": {"method": "Calculated by the Kubo–Greenwood formula, in r²SCAN without spin, by our plane-wave PAW DFT code, at 500 eV on a shifted 3×3×3 mesh. The formula's delta function is broadened to a half-width of 0.1 eV at 1/e of its height. The conductivity is averaged over the axes. The structure is VASP's relaxed one, with no thermal motion, so the temperature enters only by the Fermi function. Spin–orbit coupling, localisation beyond the cell, and a real sample's impurities, voids and surfaces are left out.", "known_error": "It narrowly missed our bar on 93 measured amorphous metals with under 40% of Mn, Fe and Co. It was about 10% low on average, and the root-mean-square error of the logarithm was 26% (32% among films), against 53% for one constant. By a split made afterwards, the 71 that are based on transition metals give 21% against 28%, with 83% of clearly different pairs in the right order, where our bar is 85%. All ten that measure over 300 µΩ cm came out at 0.4 to 0.7 of that. Only one of the 93 held nitrogen, and none was a boride or phosphide of an early transition metal.", "cautions": ["Some of these results are doubtful; see the notes after them."], "at_300_k_microohm_cm": 195.0, "at_other_broadenings_microohm_cm": {"0.05 eV": 192.0, "0.2 eV": 181.0, "0.4 eV": 169.0}, "notes_on_the_results": {"cautions": ["In this cell, the program found no broadening at which the conductivity is level at 300 K.", "Among the checked alloys that were calculated at 100 to 200 µΩ cm, one constant did as well as this method (22%), so a small difference from another such alloy may not be real."]}}, "density_of_states": {"method": "Our sums over the same levels, in r²SCAN without spin, by our plane-wave PAW DFT code, each broadened by exp(−x²/s²) with s = 0.15 eV, and counting both spins.", "known_error": "It wasn't checked against measurements. A measured Sommerfeld coefficient is larger than the bare one, by the electrons' coupling to vibrations and spins.", "at_the_fermi_level_per_ev_and_atom": 0.47}, "run_times": ["r²SCAN ground state and Kubo–Greenwood sums in our DFT code (100 atoms): 165 s on 16 vCPUs (AMD EPYC)."]}